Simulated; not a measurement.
{"formula": "Rb2CuCoCl6", "space_group": "C2/m", "property": "electric field gradients and quadrupole couplings", "method": {"name": "r²SCAN+U (U = 2.3 eV on Co)", "program": "dft", "known_error": "In our tests on 74 crystals, none a known magnet or with a U, 83 quadrupole couplings lay typically 10% from the measured ones, but small ones can be far off, and in four salts with nearly degenerate d orbitals Fe's Mössbauer splittings were mostly 1.6 to 3 times too large."}, "notes": ["The gradients are for atoms at rest. Vzz is the tensor's principal value of largest size. A coupling is the size of eQVzz/h, for the isotope's tabulated quadrupole moment Q (Stone, IAEA, INDC(NDS)-0833, 2021). A site's number counts its element's sites in the structure's order.", "The gradients are those of the magnetic state, whose order, uneven filling of the orbitals or slight distortion can give a site a gradient or an asymmetry that the structure's symmetry forbids. Where it makes a site's atoms differ, the largest is given. An NQR line leaves out the hyperfine field of that order, which would split it.", "The remaining notes are on the crystal's structure and ground state.", "r²SCAN binds monovalent Cu in halides too weakly against divalent Cu and the metal, by 0.3 to 0.5 eV for each Cu atom in our tests against measurement. So it makes the real CuCl, CuBr and CuI unstable, and halides with less Cu too stable.", "r²SCAN+U can choose the wrong magnetic order, or give one to a crystal that really has none.", "With a U, an order of the d orbitals can distort a crystal far more than it really does."], "caution": "The crystal's structure or ground state is in some doubt; see the notes after the results.", "structure": {"cell": {"a": 12.405, "b": 6.86, "c": 6.837, "beta": 123.25}, "sites": [["Rb", "4i", 0.25, 0, 0.7499], ["Cu", "2a", 0, 0, 0], ["Co", "2d", 0, 0.5, 0.5], ["Cl", "4i", 0.2767, 0, 0.2764], ["Cl", "8j", 0.0008, 0.2376, 0.7622]], "relaxed_in": "r²SCAN+U (U = 2.3 eV on Co)", "starting_structure": "a calculated one from the Alexandria database"}, "values": {"sites": {"Rb": {"Vzz_1e21_V_per_m2": 0.53, "asymmetry": 0.03, "isotope": "87Rb", "quadrupole_coupling_size_MHz": 1.7, "highest_NQR_line_MHz": 0.851}, "Cu": {"Vzz_1e21_V_per_m2": -11.8, "asymmetry": 0.0, "Vzz_axis": "at 90° to its shortest bond (to Cl)", "isotope": "63Cu", "quadrupole_coupling_size_MHz": 62.9, "highest_NQR_line_MHz": 31.5}, "Co": {"Vzz_1e21_V_per_m2": 8.47, "asymmetry": 0.31, "isotope": "59Co", "quadrupole_coupling_size_MHz": 86.0, "highest_NQR_line_MHz": 18.2}, "Cl1": {"Vzz_1e21_V_per_m2": 12.1, "asymmetry": 0.11, "isotope": "35Cl", "quadrupole_coupling_size_MHz": 23.9, "highest_NQR_line_MHz": 12.0}, "Cl2": {"Vzz_1e21_V_per_m2": 18.1, "asymmetry": 0.1, "isotope": "35Cl", "quadrupole_coupling_size_MHz": 35.7, "highest_NQR_line_MHz": 17.9}}}, "ground_state": {"method": "r²SCAN+U", "program": "dft", "energy_above_hull_meV_per_atom": 19, "magnetic_order": "ferrimagnetic", "kind_of_order_is_decided_in_this_method": false}, "notes_on_the_results": {"notes": ["By Löwdin's projections, Cu's d orbitals hold 9.46 electrons, and dxy + dx²−y² − (dxz + dyz)/2 − dz² is −0.47, with z along the axis of Vzz. These counts move charge from anions to cations, so they compare only between sites with like neighbours, and to about 0.03 electron. A positive imbalance makes Vzz more positive, but uneven p orbitals, which aren't counted, often outweigh it.", "The remaining notes are on the crystal's structure and ground state.", "The crystal's structure is within 0.1 Å of space group I4/mmm.", "The crystal's relaxation began in space group I4/mmm with 10 atoms in the primitive cell, and didn't keep that symmetry.", "The magnetic order is undecided, since the lowest states are too close to rank with confidence.", "The gap depends on the order: in r²SCAN+U and on the same k-points, another state, with opposed spins and no net moment, has a gap that is 0.29 eV wider.", "The electrons with a U may settle in several states, and this is the lowest that a search found in this cell.", "The crystal has moments on Cu, which has no U, and in our tests on such compounds the gap in r²SCAN+U was typically a third of HSE06's."]}, "run_times": {"this_property": ["r²SCAN+U single point with electric field gradients (10 atoms, 200 k-points, spin-polarised): 28 s on 16 vCPUs (Intel Xeon).", "r²SCAN+U single point (10 atoms, 200 k-points, spin-polarised): 16 s on 16 vCPUs (AMD EPYC).", "Together these used 12 vCPU-minutes."]}}